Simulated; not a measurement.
{"formula": "Cs2RbK3I6", "space_group": "C2/m", "property": "electric field gradients and quadrupole couplings", "method": {"name": "r²SCAN+rVV10", "program": "dft", "known_error": "In our tests on 74 crystals, 83 quadrupole couplings of various elements lay typically 10% from the measured ones, and within 25% four times in five, though small ones can be far off."}, "notes": ["The gradients are for atoms at rest. Vzz is the tensor's principal value of largest size. A coupling is the size of eQVzz/h, for the isotope's tabulated quadrupole moment Q (Stone, IAEA, INDC(NDS)-0833, 2021). A site's number counts its element's sites in the structure's order.", "Spin–orbit coupling is left out, which can move the gradients at and beside I. In our tests it moved some heavy elements' by next to nothing, and Bi's in Bi₂Se₃ by over half.", "The remaining notes are on the crystal's structure and ground state.", "The gap of a halide in r²SCAN+rVV10 is typically 25 to 35% too narrow, by our tests.", "With spin–orbit coupling a gap in r²SCAN+rVV10 is usually too narrow, so it needn't be nearer the real one than the gap without."], "values": {"sites": {"Cs": {"Vzz_1e21_V_per_m2": -2.49, "asymmetry": 0.27, "isotope": "133Cs", "quadrupole_coupling_size_MHz": 0.206, "highest_NQR_line_MHz": 0.044}, "Rb": {"Vzz_1e21_V_per_m2": -1.11, "asymmetry": 0.48, "isotope": "87Rb", "quadrupole_coupling_size_MHz": 3.58, "highest_NQR_line_MHz": 1.86}, "K1": {"Vzz_1e21_V_per_m2": -0.48, "asymmetry": 0.52, "isotope": "39K", "quadrupole_coupling_size_MHz": 0.706, "highest_NQR_line_MHz": 0.368}, "K2": {"Vzz_1e21_V_per_m2": 0.34, "asymmetry": 0.75, "isotope": "39K", "quadrupole_coupling_size_MHz": 0.492, "highest_NQR_line_MHz": 0.268}, "I1": {"Vzz_1e21_V_per_m2": -0.71, "asymmetry": 0.52, "Vzz_axis": "at 66° to its shortest bond (to K)", "isotope": "127I", "quadrupole_coupling_size_MHz": 11.7, "highest_NQR_line_MHz": 3.36}, "I2": {"Vzz_1e21_V_per_m2": 1.74, "asymmetry": 0.16, "Vzz_axis": "along its bonds to K and Rb", "isotope": "127I", "quadrupole_coupling_size_MHz": 29.0, "highest_NQR_line_MHz": 8.64}, "I3": {"Vzz_1e21_V_per_m2": -1.93, "asymmetry": 0.31, "Vzz_axis": "along its bonds to Cs and K", "isotope": "127I", "quadrupole_coupling_size_MHz": 32.0, "highest_NQR_line_MHz": 9.43}}}, "structure": {"cell": {"a": 22.499, "b": 5.119, "c": 10.351, "beta": 103.99}, "sites": [["Cs", "4i", 0.3337, 0, 0.6659], ["Rb", "2a", 0, 0, 0], ["K", "2c", 0, 0, 0.5], ["K", "4i", 0.3325, 0, 0.1637], ["I", "4i", 0.1605, 0, 0.6003], ["I", "4i", 0.1689, 0, 0.0679], ["I", "4i", 0.4939, 0, 0.2538]], "relaxed_in": "r²SCAN+rVV10", "starting_structure": "a calculated one from the Alexandria database"}, "ground_state": {"method": "r²SCAN+rVV10", "program": "dft", "energy_above_hull_meV_per_atom": 21, "magnetic_order": "none"}, "notes_on_the_results": {"notes": ["By Löwdin's projections, I1's p orbital along the axis of Vzz holds 1.85 electrons, and the two across it 1.86 each on average; I2's p orbital along the axis of Vzz holds 1.89 electrons, and the two across it 1.86 each on average; I3's p orbital along the axis of Vzz holds 1.87 electrons, and the two across it 1.90 each on average. These counts move charge from anions to cations, so they compare only between sites with like neighbours, and to about 0.03 electron. In our tests an imbalance of under 0.2 electron followed the gradient poorly."]}, "run_times": {"this_property": ["r²SCAN+rVV10 single point with electric field gradients (12 atoms, 80 k-points): 29 s on 16 vCPUs (Intel Xeon).", "r²SCAN+rVV10 single point (12 atoms, 80 k-points): 34 s on 16 vCPUs (Intel Xeon).", "Together these used 17 vCPU-minutes."]}}